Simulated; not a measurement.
{"formula": "HfZrPt6", "space_group": "P6_3/mmc", "property": "relaxed structure and formation energy", "method": {"name": "r²SCAN", "program": "our DFT code", "known_error": "On alloys and other crystals with few anions or none in our tests, it missed measured formation enthalpies by 0.05 eV per atom and volumes by 1.5% on average. Its competing phases and elements may have used any of our builds. Put on one zero, their energies agreed within 0.13 meV per atom in nine of ten, but about one magnetic run in fifty ended in another state."}, "notes": ["A learned potential took the relaxation's first steps, and DFT finished it. No distortion of lower symmetry was looked for, except any that an order of spins or orbitals brings, so the crystal may be unstable against one.", "The values with spin–orbit coupling rest on a further run, with no atom moved. All the others leave it out. In our tests on six compounds, our DFT code and VASP differed by 0.01 eV per atom on average in the coupling's effect on the formation energy.", "The hull is built from a list of measured and predicted phases of these elements, in the same method. Most of those were relaxed by a learned potential and then loosely by DFT, which in a few left the potential's cell as it was.", "In our tests the cohesive energies of 22 transition metals missed by 0.4 eV per atom on average, and a compound carries its elements' errors in proportion.", "The states at the Fermi level are averaged over about 0.1 eV.", "A label such as Pt1 counts that element's sites, in the structure's order.", "The formation energy is relative to hcp Hf, ω-Zr (lower in r²SCAN than its usual form) and fcc Pt.", "Our list of phases has no other structure of this formula, so none was compared."], "values": {"formation_energy_eV_per_atom": -1.131, "energy_above_hull_meV_per_atom": 3, "cohesive_energy_eV_per_atom": 6.9, "band_gap_eV": 0.0, "states_at_fermi_level_per_eV_per_atom": 0.1, "unenhanced_sommerfeld_coefficient_mJ_per_K2_per_mol_of_atoms": 0.24, "density_g_per_cm3": 18.47, "volume_Å3_per_atom": 16.18, "magnetic_order": "none", "formation_energy_with_spin_orbit_eV_per_atom": -1.1, "band_gap_with_spin_orbit_eV": 0.0, "states_at_fermi_level_with_spin_orbit_per_eV_per_atom": 0.1, "dimensions_of_bonding": 3, "is_polar": false, "nearest_neighbours_Å": {"Pt–Pt": 2.79, "Hf–Pt": 2.84, "Zr–Pt": 2.84}, "neighbours": {"Hf": "12 Pt (6 at 2.84 and 6 at 2.86 Å) [cuboctahedron]", "Zr": "12 Pt at 2.84 Å [anticuboctahedron]", "Pt1": "8 Pt (4 at 2.83 and 4 at 2.84 Å), 2 Hf at 2.84 Å and 2 Zr at 2.84 Å [cuboctahedron]", "Pt2": "8 Pt (2 at 2.79, 4 at 2.83 and 2 at 2.89 Å), 2 Zr at 2.84 Å and 2 Hf at 2.86 Å [anticuboctahedron]"}, "lowest_mixture_of_other_formulas": [{"formula": "HfPt3", "space_group": "P6_3/mmc", "share_of_atoms": 0.5, "formation_energy_eV_per_atom": -1.15, "structure_is_from": "the Materials Project"}, {"formula": "ZrPt3", "space_group": "P6_3/mmc", "share_of_atoms": 0.5, "formation_energy_eV_per_atom": -1.119, "structure_is_from": "the Materials Project"}], "energy_above_that_mixture_meV_per_atom": 3}, "structure": {"cell": {"a": 5.677, "c": 9.276}, "sites": [["Hf", "2a", 0, 0, 0], ["Zr", "2c", "1/3", "2/3", 0.25], ["Pt", "6g", 0.5, 0, 0], ["Pt", "6h", 0.8303, 0.6606, 0.25]], "relaxed_in": "r²SCAN", "before_relaxation": {"source": "a calculated one, made by putting other elements into a structure from the Materials Project or the Crystallography Open Database and relaxing it with the learned potential PET-OMat", "space_group": "P6_3/mmc", "cell": {"a": 5.696, "c": 9.354}, "sites": [["Hf", "2a", 0, 0, 0], ["Zr", "2c", "1/3", "2/3", 0.25], ["Pt", "6g", 0.5, 0, 0], ["Pt", "6h", 0.8307, 0.6614, 0.25]]}}, "notes_on_the_results": {"notes": ["No lower state came from starting with parallel spins.", "Its electrons could fill whole bands, but these overlap the next by at least 0.86 eV."]}, "run_times": {"relaxation_and_ground_state": ["The learned potential PET-MAD, first guess at the structure, which DFT may not use (16 atoms): 14 s on 4 vCPUs (AMD EPYC).", "Our DFT code, r²SCAN single point, 5 runs (16 atoms): from 17 s (144 k-points, light settings) to 44 s (144 k-points, spin-polarised, light settings) on 4 vCPUs (Intel Xeon), summing to 2.6 min.", "Our DFT code, r²SCAN relaxation (16 atoms, 196 k-points, 4 steps): 15 s on 16 vCPUs (Intel Xeon).", "Our DFT code, r²SCAN single point with band energies (16 atoms, 245 k-points, bands at 90 k-points): 33 s on 16 vCPUs (Intel Xeon).", "Our DFT code, r²SCAN single point with density of states (16 atoms, 100 k-points, 800-point k-mesh for the density of states): 16 s on 16 vCPUs (Intel Xeon).", "Our DFT code, r²SCAN+SOC single point with density of states (16 atoms, 100 k-points, 800-point k-mesh for the density of states): 60 s on 16 vCPUs (Intel Xeon).", "Together these used 45 vCPU-minutes."]}}